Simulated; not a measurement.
{"material": "amorphous Si₈₅Sr₁₅ oxynitride with 62% N", "family": "silicate glasses and oxynitrides", "design": {"base": "Si", "second": "Sr", "second_percent": 15, "third": null, "third_percent": 0, "fourth": null, "fourth_percent": 0, "nitrogen": 62}, "nominal_atomic_percent": {"N": 36.3, "O": 22.25, "Si": 35.24, "Sr": 6.22}, "method": "One cell of this glass, which learned potentials quenched from the melt and DFT then relaxed. One cell's values scatter about the glass's. Springs kept the hot anions from pairing. So fast a quench leaves more disorder than a real glass has, and the composition may really crystallise or unmix. VASP then calculated the cells in r²SCAN+rVV10 at one k-point, without spin. A cell counts as relaxed if no force is over 0.15 eV/Å. A learned potential proposes how the ions follow a strain or a field, and directions in which it slides are pinned. That can leave one cell's modulus a fifth too high. The moduli are Voigt's averages, an upper bound. Neighbours are counted within 1.32 times the cation's usual distance to its three nearest anions, and their means are over the cations. The mean bond length averages each kind of bond's median. The formation energy is from the elements' crystals and molecules, whose runs had their own cutoff and k-meshes, with no correction. The electrons' responses are plain r²SCAN's. The spectrum is of independent electrons on a finer mesh, with the empty bands raised by HSE06's shift. Tauc's line is fitted where α is 30,000 to 200,000 per cm, and no gap is given where it ends well below the cells' lowest transitions. The index is at 633 nm, from ε∞ in a finite field, with that spectrum's dispersion.", "check_against_measurements": {"summary": "Against measurements on dense films and bulk glasses of oxides and oxynitrides, this method's mean error, and its root-mean-square error in a change, were: density 1% low and 5% (45 cases); Young's modulus 18% low and 21% (29 cases); index 1% high and 3% (34 cases); dielectric constant κ 3% low and 37% (76 cases); Tauc gap 13% low and 23% (31 cases, and 1 with no value). Over amorphous materials of all sorts, they were 1% high and 2% for 50 bond lengths, and 1% high and 13% for 53 coordination numbers. No formation energy or thermal conductivity was compared.", "properties": {"density": {"bar": "met", "least_change_taken_as_resolved": "12%"}, "Young's modulus": {"bar": "missed, with an error in a change of 21% (23% among films), against a bar of 11% and 64% for predicting no change", "least_change_taken_as_resolved": "26%"}, "refractive index": {"bar": "missed, with an error in a change of 4.1% among films, against a bar of 3.5% and 19% for predicting no change", "least_change_taken_as_resolved": "7%"}, "dielectric constant κ": {"bar": "missed, with an error in a change of 37% (45% among films), against a bar of 15% and 90% for predicting no change", "least_change_taken_as_resolved": "45%"}, "Tauc gap": {"bar": "missed, with an error in a change of 23%, against a bar of 9% and 39% for predicting no change", "least_change_taken_as_resolved": "26%"}, "mean bond length": {"bar": "missed, with an error in a change of 2.7% among films, against a bar of 2% and 22% for predicting no change", "least_change_taken_as_resolved": "4%"}, "mean coordination number": {"bar": "missed, with an error in a change of 13% (15% among films), against a bar of 10% and 69% for predicting no change", "least_change_taken_as_resolved": "17%"}}}, "atoms_in_the_cell": {"N": 36, "O": 22, "Si": 35, "Sr": 6}, "density_g_per_cm3": 3.233, "youngs_modulus_gpa": 158.364, "mean_coordination": 4.512, "mean_bond_length_angstrom": 1.946, "formation_energy_ev_per_atom": -1.791, "static_dielectric_constant": 8.577, "refractive_index": 1.866, "tauc_gap_ev": 4.885, "bulk_modulus_gpa": 110.374, "shear_modulus_gpa": 62.8, "electronic_dielectric_constant": 3.396, "hse06_gap_between_levels_at_gamma_ev": 4.113, "failures": [], "structure_from_the_learned_potential": {"cubic_cell_side_angstrom": 10.684, "positions_angstrom": {"N": [[8.936, 7.651, 3.614], [4.849, 9.209, 9.716], [8.058, 5.359, 2.338], [7.604, 2.991, 8.685], [2.89, 7.807, 8.237], [2.56, 10.447, 8.695], [4.44, 8.562, 1.857], [0.784, 6.49, 8.135], [6.532, 9.681, 3.564], [6.338, 3.643, 3.431], [9.716, 6.789, 6.081], [5.066, 1.537, 8.03], [9.655, 3.688, 9.98], [0.503, 8.909, 9.819], [4.892, 7.808, 4.546], [6.966, 0.483, 6.078], [4.447, 5.185, 4.503], [0.091, 9.403, 2.022], [2.6, 0.681, 2.738], [7.18, 5.856, 5.009], [5.396, 1.327, 2.618], [4.929, 9.455, 7.063], [2.65, 9.443, 0.697], [7.335, 8.476, 5.847], [10.568, 1.379, 2.7], [0.629, 8.172, 4.451], [9.184, 10.276, 4.503], [0.943, 0.161, 5.0], [9.3, 7.361, 0.774], [9.824, 4.285, 7.177], [1.537, 6.99, 0.939], [6.37, 10.179, 0.74], [5.821, 4.062, 6.838], [4.061, 1.087, 0.332], [7.156, 3.202, 0.917], [2.268, 6.601, 5.738]], "O": [[6.937, 10.404, 8.625], [6.745, 7.489, 2.142], [0.785, 9.033, 7.04], [5.089, 3.437, 9.545], [7.788, 1.152, 2.49], [0.978, 0.677, 0.334], [3.722, 3.266, 2.407], [3.174, 1.647, 5.285], [8.722, 3.758, 4.521], [10.024, 1.623, 8.151], [2.942, 9.612, 5.096], [0.352, 4.995, 4.762], [5.257, 5.233, 1.657], [7.232, 5.281, 10.409], [6.867, 7.725, 9.901], [3.112, 5.087, 8.126], [10.448, 2.316, 5.389], [8.928, 6.745, 8.694], [5.36, 6.717, 6.789], [2.607, 2.651, 9.346], [8.554, 9.334, 9.863], [2.822, 6.963, 3.077]], "Si": [[8.279, 7.181, 5.19], [3.783, 9.28, 8.393], [6.605, 9.41, 9.923], [4.381, 9.836, 0.562], [6.818, 4.871, 1.266], [5.966, 3.063, 8.16], [9.908, 6.019, 7.598], [4.069, 2.034, 9.553], [3.842, 1.62, 1.948], [0.263, 8.087, 0.757], [5.713, 5.36, 5.848], [10.027, 3.886, 5.465], [1.38, 9.275, 5.504], [9.353, 3.064, 8.383], [8.506, 7.697, 9.97], [10.051, 8.968, 3.577], [0.568, 6.601, 5.162], [10.317, 1.014, 4.301], [5.593, 8.216, 6.069], [4.767, 4.382, 3.019], [7.981, 3.768, 10.166], [6.526, 0.053, 2.274], [2.556, 0.459, 4.45], [1.205, 8.182, 8.44], [6.718, 2.389, 2.306], [7.503, 10.015, 4.959], [2.795, 7.941, 1.658], [3.537, 6.7, 4.488], [2.421, 6.322, 7.451], [5.614, 8.304, 3.046], [5.941, 0.153, 7.404], [8.315, 7.041, 2.167], [7.638, 4.712, 3.85], [1.746, 10.153, 10.143], [0.999, 0.343, 1.994]], "Sr": [[5.371, 2.163, 5.247], [1.399, 4.656, 10.183], [1.748, 1.759, 7.302], [9.219, 0.968, 0.415], [9.159, 10.17, 7.547], [5.057, 6.104, 9.247]]}}, "structure_relaxed_by_dft": {"cubic_cell_side_angstrom": 10.67, "positions_angstrom": {"N": [[8.917, 7.638, 3.616], [4.854, 9.22, 9.695], [8.045, 5.344, 2.339], [7.59, 2.98, 8.682], [2.902, 7.774, 8.229], [2.54, 10.415, 8.664], [4.418, 8.604, 1.883], [0.798, 6.462, 8.12], [6.548, 9.663, 3.553], [6.317, 3.65, 3.421], [9.707, 6.789, 6.077], [5.053, 1.544, 8.034], [9.64, 3.675, 9.964], [0.487, 8.887, 9.795], [4.895, 7.795, 4.54], [6.958, 0.501, 6.069], [4.445, 5.179, 4.511], [0.086, 9.382, 2.011], [2.594, 0.664, 2.727], [7.172, 5.852, 5.008], [5.389, 1.321, 2.63], [4.926, 9.451, 7.052], [2.65, 9.415, 0.662], [7.328, 8.475, 5.847], [10.556, 1.378, 2.686], [0.634, 8.157, 4.435], [9.181, 10.266, 4.5], [0.946, 0.157, 4.983], [9.288, 7.333, 0.776], [9.811, 4.275, 7.161], [1.545, 6.978, 0.921], [6.364, 10.181, 0.735], [5.823, 4.056, 6.826], [4.064, 1.086, 0.344], [7.137, 3.202, 0.914], [2.269, 6.594, 5.721]], "O": [[6.947, 10.395, 8.601], [6.731, 7.476, 2.118], [0.791, 9.001, 7.021], [5.081, 3.454, 9.546], [7.788, 1.165, 2.49], [0.965, 0.67, 0.326], [3.714, 3.261, 2.4], [3.167, 1.652, 5.272], [8.706, 3.737, 4.515], [10.008, 1.607, 8.135], [2.95, 9.601, 5.092], [0.343, 4.995, 4.742], [5.225, 5.231, 1.65], [7.216, 5.284, 10.393], [6.85, 7.715, 9.863], [3.127, 5.039, 8.087], [10.456, 2.316, 5.37], [8.932, 6.744, 8.682], [5.351, 6.716, 6.799], [2.596, 2.646, 9.363], [8.53, 9.326, 9.884], [2.847, 6.931, 3.05]], "Si": [[8.271, 7.178, 5.192], [3.78, 9.262, 8.374], [6.612, 9.409, 9.907], [4.377, 9.849, 0.554], [6.795, 4.874, 1.269], [5.955, 3.073, 8.157], [9.907, 6.005, 7.587], [4.072, 2.045, 9.556], [3.833, 1.616, 1.959], [0.258, 8.067, 0.749], [5.708, 5.364, 5.854], [10.015, 3.879, 5.456], [1.381, 9.256, 5.487], [9.336, 3.052, 8.367], [8.489, 7.673, 9.963], [10.036, 8.955, 3.57], [0.57, 6.598, 5.154], [10.308, 1.013, 4.291], [5.59, 8.212, 6.067], [4.747, 4.384, 3.025], [7.964, 3.769, 10.154], [6.531, 0.055, 2.273], [2.555, 0.454, 4.442], [1.217, 8.158, 8.426], [6.702, 2.392, 2.304], [7.5, 10.015, 4.957], [2.801, 7.93, 1.644], [3.535, 6.69, 4.481], [2.43, 6.288, 7.436], [5.614, 8.297, 3.043], [5.935, 0.164, 7.397], [8.305, 7.023, 2.171], [7.624, 4.702, 3.852], [1.728, 10.133, 10.113], [0.988, 0.329, 1.985]], "Sr": [[5.354, 2.178, 5.25], [1.374, 4.622, 10.248], [1.761, 1.795, 7.294], [9.193, 1.0, 0.395], [9.165, 10.118, 7.548], [4.981, 6.139, 9.301]]}}, "run_times": ["melt and quench on the learned potential PET-MAD-S 1.6 (with VASP's single points, to correct its pressure), 6 runs (99 to 101 atoms): 4,433 to 7,706 s each on 4 vCPUs (AMD EPYC, Intel Xeon).", "r²SCAN+rVV10 relaxation in VASP, 6 runs (99 to 101 atoms): 274 to 1,315 s each on 16 vCPUs (AMD EPYC, Intel Xeon).", "r²SCAN response to a field in VASP, 4 runs (99 atoms): 611 to 1,032 s each on 16 vCPUs (AMD EPYC, Intel Xeon).", "r²SCAN+rVV10 force constants in VASP, 4 runs (99 atoms): 481 to 668 s each on 16 vCPUs (AMD EPYC, Intel Xeon).", "r²SCAN+rVV10 elastic constants in VASP, 6 runs (99 to 101 atoms): 609 to 960 s each on 16 vCPUs (AMD EPYC, Intel Xeon).", "HSE06 levels in VASP, 4 runs (99 atoms): 109 to 138 s each on 16 vCPUs (AMD EPYC, Intel Xeon).", "r²SCAN optical spectrum in VASP, 4 runs (99 atoms): 340 to 716 s each on 16 vCPUs (AMD EPYC, Intel Xeon)."]}